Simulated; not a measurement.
{"formula": "Mn3Sn2Ge", "space_group": "P6/mmm", "property": "surface energy and work function", "of": {"face": "(0 0 0 1)", "terminations": ["Mn3Ge, with 2 Sn at 2.31 Å beneath it as cut", "2 Sn, with Mn3Ge at 2.31 Å beneath it as cut"]}, "method": {"name": "r²SCAN on a slab", "program": "dft", "known_error": "In our r²SCAN tests on four faces of Fe and Ni, work functions were 0.25 to 1.0 eV too low, and Fe's mean surface energy matched measurement; other magnets' are untested."}, "notes": ["The slab was started in the crystal's magnetic order, and no other was tried at the face.", "The surface stress is rough: in our test on one face of a metal, it went from 0.8 to 1.9 N/m with the mesh and the thickness.", "The moments are sizes, for each element's outermost atoms, however deep those lie. Each is within a sphere whose radius is about 0.4 of its atom's shortest bond, so a change in that bond at the face changes the value by that alone.", "The cut breaks 25.6 Mn–Sn (2.75 Å) bonds per nm², for the two new faces together.", "The slab's two sides differ, so its energy and stress are their means, and any pair of numbers is in the order of the terminations.", "The slab is bare and stoichiometric. A learned potential (PET-OMat) chose its cut and starting positions, from which r²SCAN relaxed it, with its middle held. A reconstruction may have been missed, and no other thickness was tried.", "The values leave out spin–orbit coupling.", "The remaining notes are on the crystal's structure and ground state.", "r²SCAN puts grey tin, the reference for Sn, about 0.1 eV per atom too far below white tin, the metal (against the real difference in Mehl et al., arXiv:2010.07168). So a metal's formation energy can be about 0.1 eV too high for each Sn atom, as our fit to measured intermetallics also finds, with a wide scatter. That changes its energy above the hull only where elemental Sn is a competing phase.", "r²SCAN can give a metal moments that are too large, or that the real one lacks, and can choose the wrong order."], "structure": {"cell": {"a": 5.199, "c": 4.619}, "sites": [["Mn", "3f", 0.5, 0, 0], ["Sn", "2d", "1/3", "2/3", 0.5], ["Ge", "1a", 0, 0, 0]], "relaxed_in": "r²SCAN", "starting_structure": "a calculated one from the Open Quantum Materials Database", "slab": {"atoms": 18, "thickness_A": 13.9, "surface_cell": {"a": 5.2, "b": 5.2, "gamma": 120.0}}}, "values": {"mean_surface_energy_J_per_m2": 0.95, "work_function_eV": [4.43, 4.49], "mean_tensile_surface_stress_averaged_over_directions_N_per_m": 0.3, "outer_atoms_move_out_from_slab_middle_A": [{"Mn": 0.15, "Ge": 0.47}, {"Sn": 0.09}], "moment_within_spheres_of_topmost_atoms_μB": [{"Mn": 3.72}, {"Mn": 2.85}], "their_moment_within_spheres_in_the_crystal_μB": [{"Mn": 2.76}, {"Mn": 2.76}]}, "ground_state": {"method": "r²SCAN", "program": "dft", "energy_above_hull_meV_per_atom": 91, "magnetic_order": "ferromagnetic"}, "run_times": {"this_property": ["The learned potential PET-OMat, first guess at the structure, which DFT may not use (6 atoms): 16 s on 4 vCPUs (Intel Xeon).", "The learned potential PET-OMat, screening and relaxations of candidate slabs, 3 runs (at most 96 atoms): from 41 s (1 face) to 3.2 min (12 faces) on 16 vCPUs (AMD EPYC), summing to 4.7 min.", "r²SCAN relaxation in a fixed cell (18 atoms, 49 k-points, spin-polarised, cell with vacuum, 4 steps): 83 s on 4 vCPUs (Intel Xeon Platinum 8259CL).", "r²SCAN relaxation in a fixed cell (36 atoms, 28 k-points, spin-polarised, cell with vacuum, 6 steps): 80 s on 16 vCPUs (AMD EPYC).", "r²SCAN single point, 2 runs (spin-polarised): 15 s (6 atoms, 1,815 k-points) and 74 s (18 atoms, 121 k-points, cell with vacuum) on 4 vCPUs (AMD EPYC).", "r²SCAN single point (36 atoms, 66 k-points, spin-polarised, cell with vacuum): 6 s on one H100 GPU.", "r²SCAN single point (12 atoms, 990 k-points, spin-polarised): 85 s on 16 vCPUs (AMD EPYC).", "r²SCAN relaxation in a fixed cell, 3 runs (spin-polarised, cell with vacuum, 5 steps): from 36 s (18 atoms, 56 k-points) to 2.1 min (48 atoms, 21 k-points) on 16 vCPUs (AMD EPYC), summing to 3.7 min.", "r²SCAN single point, 5 runs (spin-polarised): from 71 s (12 atoms, 1,155 k-points) to 2.7 min (48 atoms, 55 k-points, cell with vacuum) on 16 vCPUs, summing to 10 min.", "r²SCAN single point (6 atoms, 1,980 k-points, spin-polarised): 3.6 min on 4 vCPUs (Intel Xeon).", "Together these used 6.1 vCPU-hours and 6 s of an H100.", "These runs were for 5 cuts of its faces together."]}}